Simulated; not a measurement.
{"formula": "Fe3B7O14", "space_group": "Cc", "property": "electronic permittivity and Born charges", "method": {"name": "HSE06 perturbation theory, with the ions held, on the structure from r²SCAN+U (U = 2.5 eV on Fe), in its magnetic order", "program": "dft", "known_error": "In our tests of HSE06 on 15 magnetic insulators, beside four in which it gave no value or didn't finish, the electronic permittivity was typically 6% from the measured one, and no crystal's mean error was much over 10%, except in two compounds of Eu, whose values were 20 and 51% too high."}, "notes": ["The indices and the reflectance, at normal incidence, hold well below the gap and above the vibrations, and the polarisability is by Clausius and Mossotti's relation. A single permittivity is a mean over directions, and the single index and the reflectance follow from the mean electronic permittivity. The principal indices are listed lowest first, and the birefringence is their spread.", "Tensors have x along a and y in the plane of a and b, and a Born tensor is that of the atom at its site's listed position, with a row for each direction of the field. An element's sites are numbered in the structure's order.", "The structure's stability wasn't tested in HSE06.", "The remaining notes are on the crystal's structure and ground state.", "In our tests on oxides, the gap in r²SCAN with a U missed measured ones by 0.5 eV on average, and was about as often too wide as too narrow.", "r²SCAN+U can choose the wrong magnetic order, or give one to a crystal that really has none.", "With a U, an order of the d orbitals can distort a crystal far more than it really does."], "caution": "Some of these results are doubtful; see the notes after them.", "structure": {"cell": {"a": 14.727, "b": 8.488, "c": 8.597, "beta": 125.33}, "sites": [["Fe", "4a", 0, 0.0562, 0], ["Fe", "4a", 0.0004, 0.4402, 0.0105], ["Fe", "4a", 0.3102, 0.2516, 0.5114], ["B", "4a", 0.0102, 0.2532, 0.7166], ["B", "4a", 0.1507, 0.2486, 0.6515], ["B", "4a", 0.185, 0.2518, 0.0563], ["B", "4a", 0.2545, 0.0016, 0.7184], ["B", "4a", 0.2553, 0.492, 0.7172], ["B", "4a", 0.3361, 0.0962, 0.0549], ["B", "4a", 0.3364, 0.4026, 0.0518], ["O", "4a", 0.0714, 0.3323, 0.6506], ["O", "4a", 0.082, 0.1743, 0.9032], ["O", "4a", 0.1457, 0.0865, 0.6447], ["O", "4a", 0.1627, 0.4115, 0.0766], ["O", "4a", 0.2317, 0.163, 0.2306], ["O", "4a", 0.2315, 0.3256, 0.6499], ["O", "4a", 0.2696, 0.251, 0.0059], ["O", "4a", 0.2746, 0.485, 0.4016], ["O", "4a", 0.2794, 0.0273, 0.58], ["O", "4a", 0.3472, 0.0566, 0.9037], ["O", "4a", 0.359, 0.4662, 0.2321], ["O", "4a", 0.4407, 0.3707, 0.0769], ["O", "4a", 0.445, 0.1271, 0.23], ["O", "4a", 0.4658, 0.2666, 0.5798]], "relaxed_in": "r²SCAN+U (U = 2.5 eV on Fe)", "starting_structure": "a guess, made by putting other elements into another crystal's structure, and relaxing or resizing it with learned potentials"}, "values": {"electronic_permittivity": 3.14, "refractive_index": 1.77, "principal_refractive_indices": [1.701, 1.793, 1.818], "birefringence": 0.116, "reflectance_below_the_gap": 0.077, "electronic_polarisability_Å3_per_formula_unit": 21.8, "electronic_permittivity_tensor": [[3.21, 0, 0], [0, 3.3, 0], [0, 0, 2.89]], "born_charges_e": [{"site": "Fe1", "mean": 3.06, "tensor": [[3.28, 0.16, 0.11], [0.13, 3.18, -0.25], [0.2, -0.46, 2.72]]}, {"site": "Fe2", "mean": 2.27, "tensor": [[2.34, -0.12, 0.17], [-0.03, 2.59, 0.22], [0.27, 0.37, 1.88]]}, {"site": "Fe3", "mean": 2.27, "tensor": [[2.44, 0.06, -0.27], [0.22, 2.46, 0.09], [-0.48, 0.04, 1.89]]}, {"site": "B1", "mean": 2.47, "tensor": [[2.42, 0.2, -0.28], [0.14, 2.44, 0.27], [0.12, -0.1, 2.55]]}, {"site": "B2", "mean": 2.42, "tensor": [[2.88, 0.15, -0.02], [0.14, 3.1, 0.06], [0, 0.13, 1.29]]}, {"site": "B3", "mean": 2.39, "tensor": [[2.68, 0.09, 0.41], [0.03, 2.24, -0.08], [0.12, 0.06, 2.25]]}, {"site": "B4", "mean": 2.47, "tensor": [[2.6, -0.19, -0.04], [-0.01, 2.3, -0.11], [0.06, 0.12, 2.51]]}, {"site": "B5", "mean": 2.49, "tensor": [[2.3, 0.13, 0.16], [0.15, 2.66, -0.17], [0.06, 0.04, 2.51]]}, {"site": "B6", "mean": 2.45, "tensor": [[2.38, -0.1, 0.02], [-0.09, 2.63, 0.45], [-0.13, 0.18, 2.33]]}, {"site": "B7", "mean": 2.42, "tensor": [[2.42, 0.23, -0.26], [0.51, 2.31, -0.16], [-0.23, -0.01, 2.52]]}, {"site": "O1", "mean": -1.77, "tensor": [[-2.46, 0.1, 0.24], [0.09, -1.79, 0.36], [0.05, 0.36, -1.04]]}, {"site": "O2", "mean": -1.78, "tensor": [[-1.83, -0.54, -0.28], [-0.33, -1.27, 0.05], [-0.24, 0.21, -2.24]]}, {"site": "O3", "mean": -1.85, "tensor": [[-1.92, 0.09, -0.52], [0.04, -2.57, -0.2], [-0.41, -0.28, -1.06]]}, {"site": "O4", "mean": -1.7, "tensor": [[-1.71, 0.02, -0.39], [-0.01, -2.01, -0.48], [-0.48, -0.47, -1.37]]}, {"site": "O5", "mean": -1.73, "tensor": [[-1.26, 0.08, -0.06], [0.15, -2.0, 0.13], [0.02, 0.21, -1.92]]}, {"site": "O6", "mean": -1.79, "tensor": [[-2.09, -0.47, 0.21], [-0.56, -2.22, -0.32], [0.25, -0.32, -1.06]]}, {"site": "O7", "mean": -1.86, "tensor": [[-2.18, 0, -0.01], [-0.13, -2.11, -0.01], [0.04, -0.06, -1.3]]}, {"site": "O8", "mean": -1.71, "tensor": [[-1.17, 0.1, 0.23], [0.07, -1.72, -0.31], [0.3, -0.2, -2.25]]}, {"site": "O9", "mean": -1.73, "tensor": [[-1.96, 0.08, 0.58], [0.07, -1.9, 0.15], [0.6, 0.17, -1.34]]}, {"site": "O10", "mean": -1.78, "tensor": [[-1.68, 0.32, 0.03], [0.33, -1.42, -0.37], [0.05, -0.37, -2.23]]}, {"site": "O11", "mean": -1.77, "tensor": [[-1.91, 0.28, 0.17], [0.36, -1.15, 0.04], [0.05, -0.17, -2.26]]}, {"site": "O12", "mean": -1.79, "tensor": [[-1.98, -0.03, -0.13], [-0.27, -1.95, 0.69], [-0.06, 0.66, -1.42]]}, {"site": "O13", "mean": -1.75, "tensor": [[-1.68, -0.42, -0.2], [-0.43, -1.64, -0.2], [-0.23, -0.11, -1.93]]}, {"site": "O14", "mean": -1.71, "tensor": [[-1.93, -0.21, 0.12], [-0.21, -2.15, 0.16], [0.08, 0.1, -1.05]]}]}, "ground_state": {"method": "r²SCAN+U", "program": "dft", "energy_above_hull_meV_per_atom": 0, "magnetic_order": "ferrimagnetic"}, "notes_on_the_results": {"notes": ["Where the gap without exact exchange is narrow or closed, as it is here, HSE06's electronic permittivity can be far off.", "The remaining notes are on the crystal's structure and ground state.", "The crystal's relaxation began in space group R3c with 48 atoms in the primitive cell, and didn't keep that symmetry.", "Against the structure on which the magnetic orders were first compared, the lowest one's relaxation shifts atoms by up to 0.16 Å."]}, "run_times": {"this_property": ["HSE06 single point (48 atoms, 16 k-points, spin-polarised): 16 min on 16 vCPUs (Intel Xeon).", "HSE06 DFPT permittivity and Born charges with their ground state (48 atoms, 16 k-points, further k-points of its own for the field's response, spin-polarised): 18 min on 32 vCPUs (Intel Xeon).", "Together these used 14 vCPU-hours."]}}